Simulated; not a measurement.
{"material": "amorphous Ba₀.₉Hf₀.₁O₁.₁ on InAlAs₂", "family": "amorphous insulators on silicon, germanium and other cubic channels", "design": {"channel": "InAlAs2", "host": "Ba", "guest": "Hf", "share": 0.1, "nitrogen": 0}, "what": "one cell of amorphous Ba₀.₉Hf₀.₁O₁.₁", "formula": "Ba39Hf4O47", "method": "Quenched from the melt with the learned potential PET-MAD, which also gave the vibrations, and relaxed with its cell in r²SCAN (our DFT code). The gap with vibrations is from one snapshot, so its difference from the gap at rest is noisy. A gap is at Γ. It passes over one filled level for every 20 anions, and up to as many empty ones that are spread over fewer than ten atoms. Our DFT code is version 0.2.0, and VASP is version 6.6.1, in our patched build r10. PET-MAD gives forces in two ways, as the gradient of its energy and by a quicker direct prediction, which needn't agree with it. This cell was quenched with the gradient, and the glasses in the method's own check against measurements with the direct forces. The optical permittivity is from r²SCAN in VASP.", "check_against_measurements": {"summary": "This method failed its check, against internal photoemission from one group on 12 channels and photoemission from seven groups on silicon. Between channels, a change in the insulator's conduction edge over the channel's valence edge was 0.68 eV off (root mean square), where 0.5 was allowed and predicting no change gives 0.70. A change of insulator was 0.69 eV off for electrons, against 0.64, and 0.87 for holes, against 0.92. Without silica, both were about twice as far off as predicting no change. Against internal photoemission, the conduction edges of insulators other than silica lay 0.5 eV too low on silicon, on average, and 0.5 eV too high on germanium. Barriers for holes were 0.7 eV too high on average, and Al₂O₃'s and HfO₂'s on silicon 0.9 to 2.3 eV too high. Nine of the alloy channels weren't compared, SiGe among them. The channel's gap, which the barrier for electrons subtracts, is unchecked, as are the density, the permittivity and the bonds.", "properties": {}}, "caveats": ["By our own rule, a cell is partly crystallised if its cations' strongest Bragg peak is over half a perfect crystal's. Glassy ones have 0.15 to 0.4 of it, and some lie between.", "The hybrid's gaps of these glasses can miss those of real films by about 2 eV either way. Silica's is 9.9 eV against a measured 8.9 (Afanas'ev and Stesmans, 2000)."], "quench_ps": 13.8, "partly_crystallised": false, "density_g_cm3": 5.644, "optical_permittivity_zz": 3.697, "gap_ev": {"r2scan": 2.83, "hse06": 3.706, "dielectric_dependent_pbe0": 4.596, "dielectric_dependent_pbe0_with_vibrations": 4.352}, "cations": {"Ba": {"anions_around": 5.0, "median_bond_angstrom": 2.671}, "Hf": {"anions_around": 4.75, "median_bond_angstrom": 2.003}}, "largest_force_left_ev_angstrom": 0.05, "structure_from_learned_potential": {"lattice_angstrom": [[12.679, 0.0, 0.0], [0.0, 12.679, 0.0], [0.0, 0.0, 12.679]], "sites_fractional": [["Ba", 0.4248, 0.3565, 0.1037], ["Ba", 0.3775, 0.8134, 0.1848], ["Ba", 0.863, 0.2328, 0.948], ["O", 0.1604, 0.7193, 0.5029], ["O", 0.9095, 0.9122, 0.5507], ["O", 0.0198, 0.1879, 0.8439], ["O", 0.4061, 0.7095, 0.8275], ["O", 0.5723, 0.0298, 0.3916], ["Ba", 0.9784, 0.0727, 0.659], ["O", 0.8289, 0.9778, 0.7534], ["Ba", 0.6851, 0.4836, 0.0006], ["O", 0.5036, 0.1893, 0.9931], ["O", 0.3692, 0.0835, 0.6629], ["O", 0.1116, 0.5553, 0.7033], ["Ba", 0.7833, 0.0221, 0.4176], ["O", 0.7529, 0.6706, 0.0008], ["O", 0.0103, 0.8096, 0.8953], ["O", 0.6675, 0.5552, 0.6675], ["O", 0.9875, 0.2829, 0.0939], ["Ba", 0.538, 0.712, 0.6697], ["O", 0.3838, 0.6733, 0.3403], ["O", 0.5041, 0.3613, 0.2877], ["Ba", 0.4466, 0.1599, 0.3166], ["Ba", 0.2166, 0.0271, 0.2387], ["Ba", 0.4263, 0.4626, 0.4631], ["O", 0.8717, 0.7156, 0.6445], ["O", 0.249, 0.8611, 0.3555], ["Ba", 0.5502, 0.579, 0.2418], ["Hf", 0.7956, 0.857, 0.6549], ["Ba", 0.3055, 0.5752, 0.98], ["O", 0.0308, 0.3287, 0.5968], ["Ba", 0.0546, 0.7801, 0.0874], ["O", 0.3904, 0.3667, 0.6306], ["Ba", 0.2474, 0.9916, 0.5361], ["Hf", 0.3126, 0.7423, 0.4672], ["O", 0.3973, 0.8526, 0.5427], ["Ba", 0.6441, 0.0553, 0.8676], ["Hf", 0.9354, 0.3007, 0.4787], ["O", 0.7408, 0.1505, 0.255], ["Ba", 0.7841, 0.5813, 0.511], ["O", 0.2318, 0.7065, 0.1027], ["Ba", 0.1745, 0.3056, 0.2842], ["O", 0.7855, 0.0485, 0.0165], ["O", 0.7022, 0.7957, 0.7842], ["O", 0.3095, 0.1871, 0.1314], ["Ba", 0.9139, 0.0869, 0.1755], ["Ba", 0.7831, 0.7186, 0.2118], ["O", 0.7483, 0.4691, 0.1797], ["O", 0.8424, 0.9045, 0.2667], ["O", 0.2838, 0.0764, 0.9264], ["Ba", 0.6959, 0.3561, 0.6895], ["Ba", 0.0914, 0.0088, 0.9056], ["O", 0.9409, 0.1501, 0.4566], ["Ba", 0.2007, 0.5928, 0.2618], ["Ba", 0.6412, 0.0028, 0.1664], ["Ba", 0.0368, 0.3942, 0.7893], ["O", 0.7929, 0.3569, 0.5078], ["Ba", 0.2361, 0.2665, 0.5705], ["O", 0.6031, 0.186, 0.732], ["Hf", 0.4011, 0.0799, 0.0306], ["O", 0.3767, 0.6293, 0.5594], ["O", 0.4968, 0.5544, 0.0451], ["Ba", 0.3098, 0.534, 0.7235], ["Ba", 0.1716, 0.2661, 0.9987], ["Ba", 0.8118, 0.6162, 0.804], ["O", 0.2335, 0.4239, 0.4323], ["Ba", 0.5476, 0.0476, 0.5884], ["O", 0.9892, 0.383, 0.3597], ["Ba", 0.7019, 0.3255, 0.3115], ["Ba", 0.0177, 0.8249, 0.3884], ["Ba", 0.8293, 0.8655, 0.9331], ["O", 0.1456, 0.9509, 0.7087], ["Ba", 0.3401, 0.9189, 0.7954], ["O", 0.4195, 0.0088, 0.173], ["O", 0.2604, 0.1568, 0.4027], ["O", 0.4817, 0.9585, 0.9537], ["O", 0.2377, 0.4382, 0.1435], ["O", 0.582, 0.7898, 0.1812], ["Ba", 0.5649, 0.8261, 0.3979], ["O", 0.078, 0.9734, 0.1139], ["O", 0.6702, 0.8781, 0.5661], ["O", 0.9996, 0.6604, 0.2672], ["Ba", 0.0877, 0.5306, 0.5108], ["Ba", 0.0674, 0.7605, 0.7067], ["Ba", 0.4109, 0.2374, 0.7889], ["O", 0.8209, 0.4074, 0.8444], ["Ba", 0.9441, 0.4605, 0.1799], ["O", 0.253, 0.3914, 0.8698], ["O", 0.6759, 0.6566, 0.3776], ["Ba", 0.5592, 0.7495, 0.966]]}, "structure_after_r2scan": {"lattice_angstrom": [[12.001, 0.255, -0.007], [0.255, 12.955, -0.513], [-0.007, -0.513, 12.934]], "sites_fractional": [["Ba", 0.4254, 0.3473, 0.1135], ["Ba", 0.3569, 0.8209, 0.2059], ["Ba", 0.8322, 0.239, 0.9205], ["O", 0.1424, 0.7035, 0.49], ["O", 0.895, 0.9402, 0.5419], ["O", 0.0118, 0.1891, 0.8431], ["O", 0.4083, 0.7168, 0.8127], ["O", 0.5733, 0.0364, 0.4171], ["Ba", 0.9881, 0.0776, 0.6679], ["O", 0.8481, 0.9708, 0.7601], ["Ba", 0.6879, 0.4915, 0.9826], ["O", 0.4869, 0.1771, 0.0026], ["O", 0.4044, 0.0891, 0.6883], ["O", 0.1189, 0.5508, 0.7149], ["Ba", 0.7862, 0.0458, 0.4008], ["O", 0.7433, 0.6737, 0.9804], ["O", 0.02, 0.802, 0.8965], ["O", 0.6848, 0.5553, 0.6308], ["O", 0.957, 0.2793, 0.0887], ["Ba", 0.5448, 0.7247, 0.6579], ["O", 0.3789, 0.6763, 0.35], ["O", 0.511, 0.3754, 0.2922], ["Ba", 0.471, 0.1614, 0.3166], ["Ba", 0.1888, 0.0383, 0.2703], ["Ba", 0.4512, 0.4746, 0.471], ["O", 0.8944, 0.7282, 0.614], ["O", 0.2287, 0.8683, 0.3842], ["Ba", 0.5425, 0.5822, 0.2323], ["Hf", 0.805, 0.8643, 0.6482], ["Ba", 0.2726, 0.5465, 0.9912], ["O", 0.0449, 0.2966, 0.5836], ["Ba", 0.0445, 0.786, 0.0936], ["O", 0.4481, 0.3729, 0.6402], ["Ba", 0.2762, 0.0052, 0.5446], ["Hf", 0.3016, 0.7409, 0.4748], ["O", 0.3963, 0.8443, 0.5515], ["Ba", 0.6328, 0.0506, 0.8764], ["Hf", 0.948, 0.2799, 0.4608], ["O", 0.703, 0.1503, 0.2473], ["Ba", 0.8042, 0.589, 0.4814], ["O", 0.2251, 0.6961, 0.1206], ["Ba", 0.1846, 0.3032, 0.2946], ["O", 0.7799, 0.0414, 0.0073], ["O", 0.7176, 0.7919, 0.7647], ["O", 0.2952, 0.1903, 0.1458], ["Ba", 0.9041, 0.1032, 0.1605], ["Ba", 0.7769, 0.7154, 0.2002], ["O", 0.741, 0.4809, 0.1671], ["O", 0.8178, 0.9047, 0.2519], ["O", 0.2662, 0.0665, 0.9405], ["Ba", 0.6835, 0.3606, 0.6698], ["Ba", 0.0685, 0.0021, 0.9131], ["O", 0.9991, 0.1663, 0.3612], ["Ba", 0.1882, 0.5932, 0.2701], ["Ba", 0.6392, 0.9792, 0.1539], ["Ba", 0.0448, 0.3814, 0.7784], ["O", 0.7936, 0.2582, 0.4978], ["Ba", 0.273, 0.2782, 0.575], ["O", 0.6399, 0.2136, 0.7836], ["Hf", 0.3842, 0.0738, 0.0467], ["O", 0.3545, 0.6301, 0.5676], ["O", 0.4782, 0.5288, 0.0331], ["Ba", 0.3348, 0.5415, 0.7347], ["Ba", 0.154, 0.2584, 0.0014], ["Ba", 0.8263, 0.6157, 0.774], ["O", 0.2533, 0.4154, 0.4435], ["Ba", 0.5898, 0.081, 0.6071], ["O", 0.9504, 0.4086, 0.3887], ["Ba", 0.7142, 0.3315, 0.2949], ["Ba", 0.0046, 0.8197, 0.4035], ["Ba", 0.8223, 0.8538, 0.9246], ["O", 0.1528, 0.9521, 0.7084], ["Ba", 0.3487, 0.9291, 0.795], ["O", 0.4068, 0.0088, 0.1858], ["O", 0.2845, 0.1616, 0.4155], ["O", 0.4811, 0.9514, 0.9724], ["O", 0.2107, 0.4332, 0.1421], ["O", 0.5611, 0.778, 0.1795], ["Ba", 0.5653, 0.84, 0.4052], ["O", 0.0769, 0.9745, 0.1152], ["O", 0.6595, 0.8886, 0.5811], ["O", 0.9856, 0.6609, 0.2553], ["Ba", 0.0978, 0.5235, 0.5261], ["Ba", 0.0913, 0.7584, 0.7115], ["Ba", 0.423, 0.2505, 0.8148], ["O", 0.8265, 0.4187, 0.8261], ["Ba", 0.9455, 0.4563, 0.186], ["O", 0.2466, 0.3751, 0.8687], ["O", 0.6753, 0.6649, 0.3711], ["Ba", 0.5327, 0.7426, 0.9707]]}, "run_times": ["r²SCAN and HSE06 on the channel's crystal in our DFT code (8 atoms): 322 s on 16 vCPUs (Intel Xeon).", "melt and quench of the insulator on the channel with PET-MAD, 10 runs (224 atoms): 438 to 1,034 s each on 16 vCPUs (AMD EPYC, Intel Xeon).", "r²SCAN relaxation of the stack in our DFT code, 10 runs (224 atoms): 404 to 676 s each on 16 vCPUs (AMD EPYC, Intel Xeon).", "melt, quench and vibrations of the glass with PET-MAD, on its energy's gradient, 6 runs (90 atoms): 2,021 to 2,104 s each on 4 vCPUs (AMD EPYC).", "r²SCAN relaxation of the glass in our DFT code, 6 runs (90 atoms): 388 to 1,434 s each on 16 vCPUs (Intel Xeon).", "levels of the glass in our DFT code, once with HSE06 and twice with dielectric-dependent PBE0, 6 runs (90 atoms): 337 to 1,194 s each on 16 vCPUs (AMD EPYC, Intel Xeon)."]}